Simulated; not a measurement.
{"formula": "BaPd3Si2", "space_group": "C2/m", "property": "orbital make-up of the electronic states", "method": {"name": "r²SCAN, with Löwdin's projections of the states", "program": "our DFT code", "known_error": "In our tests on 61 crystals, our DFT code and VASP agreed within 0.05 eV on a centre and 1 point on a share nine times in ten, but another choice of orbitals often changes a share by 10 to 60% of itself, and typically moves a centre by 0.1 eV, or by 0.3 for an early metal's d and 0.7 for a metal's p."}, "notes": ["Our DFT code projects the states on free atoms' orbitals, made orthogonal by Löwdin's method, and our own script averages over energy, so counts and shares are approximate.", "A shell's centre is the mean energy of the middle 80% of its filled states, over all its element's atoms, and its marks are the means around their 10% and 90% points. Its count includes its share of the bonds, so a formally empty shell has one too.", "Energies are from the Fermi level, and states are counted down to −12 eV, or −17 for Ba 5p and Si 3p. A shell may have gaps between its marks, so its centre is a mean and needn't be a level. Weight in a distant band can pull a mark far out, and the centre too.", "Densities of states are of both spins, and are converged to about 5%, except beside narrow peaks and in dips. Those at the Fermi level are averaged over about 0.1 eV, so beside a steep edge they take in its tail.", "The rest of the states lies in shells that aren't named, such as most elements' outer s, or in no orbital, as between the atoms. Most metals' empty p shells aren't projected on, so their neighbours' counts and shares take in part of that weight.", "The empty d shell of Ba is projected on for the shares, and not for the counts.", "The d shell of Ba is wide enough to take in part of the neighbours' states, so its weight at the Fermi level can be too high.", "These states are calculated without spin–orbit coupling, which would split Ba 5p."], "values": {"filled_shells": {"Ba 5p": {"electrons_per_atom": 6.0, "centre_eV": -13.62, "lower_mark_eV": -14.1, "upper_mark_eV": -12.4}, "Pd 4d": {"electrons_per_atom": 9.3, "centre_eV": -3.57, "lower_mark_eV": -5.4, "upper_mark_eV": -2.0}, "Si 3p": {"electrons_per_atom": 3.0, "centre_eV": -3.4, "lower_mark_eV": -6.3, "upper_mark_eV": -0.5}}, "states_at_the_fermi_level_per_eV_per_atom": 0.43, "mean_states_per_eV_per_atom_in_ranges_from_the_fermi_level": {"−1.5 to 0 eV": 0.42, "−0.3 to 0 eV": 0.43, "0 to 0.3 eV": 0.46, "0 to 1.5 eV": 0.45}, "shares_at_the_fermi_level_percent": {"Si 3p": 35, "Pd 4d": 30, "Ba 5d": 20, "the rest": 15}, "states_at_the_fermi_level_per_eV_per_atom_of_its_element": {"Ba 5d": 0.51, "Pd 4d": 0.26, "Si 3p": 0.45}}, "structure": {"cell": {"a": 15.189, "b": 4.162, "c": 7.806, "beta": 111.85}, "sites": [["Ba", "4i", 0.1671, 0, 0.0741], ["Pd", "4i", 0.0312, 0, 0.3374], ["Pd", "4i", 0.3207, 0, 0.5783], ["Pd", "4i", 0.4054, 0, 0.3255], ["Si", "4i", 0.1671, 0, 0.6111], ["Si", "4i", 0.4835, 0, 0.8336]], "relaxed_in": "r²SCAN", "starting_structure": "a calculated one from the Alexandria database"}, "ground_state": {"method": "r²SCAN", "program": "our DFT code", "energy_above_hull_meV_per_atom": 60, "magnetic_order": "none"}, "notes_on_the_results": {"notes": ["Within 1.5 eV of the Fermi level the density of states, per eV and atom and averaged over about 0.1 eV, is highest (0.53) at +0.75 eV. Within 1.5 eV of the Fermi level it is lowest (0.28) at −1.45 eV."]}, "run_times": {"this_property": ["Our DFT code, r²SCAN single point with density of states, 2 runs (12 atoms, 405 k-points, 2,601-point k-mesh for the density of states): 72 to 88 s each on 16 vCPUs (AMD EPYC).", "Of these, the runs added for the analysis of the shells (methods run: r²SCAN) used 23 vCPU-minutes.", "Of these, the runs added for the analysis of the Fermi level (methods run: r²SCAN) used 19 vCPU-minutes.", "A calculation may also rest on runs that weren't added for it."]}}